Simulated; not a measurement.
{"formula": "Sr6SnO8", "space_group": "Fm-3m", "property": "point defect", "of": {"defect": "La on Sr's site"}, "method": {"name": "r²SCAN supercell at one k-point, searched from several starting structures in PBEsol, corrected for its size, and set against HSE06's band edges", "program": "VASP 6.6.1, with our DFT code for the band edges and the permittivity, and pydefect 0.10.1 for the correction"}, "notes": ["Charges from +1 to −1 were calculated, in a supercell of 60 atoms whose images lie 10.1 Å apart. There, at one mean-value k-point, away from Γ, VASP relaxed eleven defect structures with PBEsol, and then, with r²SCAN, the best at each charge that the defect held. A relaxation stops, often at its first step in the second functional, once it is predicted to gain under 4 meV more in the first or 8 meV in the second, and that gain is counted. One that runs out of steps may have up to 50 meV left. The size correction (after Kumagai and Oba) uses a static permittivity of 12.1.", "The remaining notes are on the crystal's structure and ground state.", "The gap in r²SCAN is typically 20 to 30% too narrow, by our tests."], "caution": "Some of these results are doubtful; see the notes after them.", "values": {"host_band_gap_eV": 3.97, "stable_charges": [1, 0], "further_charges_may_be_stable": true, "transition_levels": [{"charges": "+1/0", "above_valence_band_eV": null, "below_conduction_band_eV": null}], "formation_energy_with_fermi_level_at_valence_band_top_eV": {"+1": -2.67, "0": null, "-1": 5.35}, "formation_energy_with_fermi_level_in_mid_gap_eV": -0.69, "growth_for_these_energies": {"favours_the_defect": "most", "chemical_potentials_from_elements_at_0_K_eV": {"La": -4.26, "Sr": -2.65}, "in_equilibrium_with": ["the phases into which the crystal would decompose, in its place", "elemental Sn", "solid SrO from the Materials Project", "solid Sr₂SnO₄ from the Materials Project", "solid La₂O₃ from the Materials Project"]}, "unpaired_electrons": {"+1": 0, "0": 1}}, "structure": {"cell": {"a": 10.135}, "sites": [["Sr", "24d", 0, 0.25, 0.25], ["Sn", "4a", 0, 0, 0], ["O", "8c", 0.25, 0.25, 0.25], ["O", "24e", 0.2105, 0, 0]], "relaxed_in": "r²SCAN", "starting_structure": "a calculated one, made by putting other elements into a structure from the Materials Project or the Crystallography Open Database and relaxing it with the learned potential PET-OMat"}, "ground_state": {"method": "r²SCAN", "program": "our DFT code", "energy_above_hull_meV_per_atom": 31, "magnetic_order": "none"}, "notes_on_the_results": {"notes": ["Aligned by the mean electrostatic potential, HSE06's valence-band top lies 0.79 eV below r²SCAN's, and its conduction-band bottom 0.28 eV above r²SCAN's, whose gap is 2.90 eV with the supercell's settings. These values leave out spin–orbit coupling, which hardly changes the ground state's gap. Unless it is said below, a deep level stays put while those edges move, so its depth changes by that edge's shift.", "It isn't known whether the defect can turn negative.", "At a charge of +1, it has 6 O at 2.43 to 2.48 Å, where Sr had 6 O at 2.53 to 2.57 Å. At a charge of 0 the defect has the localised electron. 36% of its orbital is on one Sn, with 14% in all on two O nearby. The Sn's 6 bonds to O, of 2.12 to 2.18 Å, lengthen by between 0.06 and 0.18 Å.", "At a charge of −1 it or the atoms near it can rearrange, but the best such structure that was found misses being stable by 0.13 eV where it comes nearest: it has 6 O at 2.37 to 2.61 Å, where Sr had 6 O at 2.53 to 2.57 Å, and 2 O atoms have moved 0.7 Å off their sites.", "These energies put the crystal 31 meV per atom above its competing phases of other formulas, so it is taken as level with them, which narrows the chemical potentials' range or fixes them.", "Where La has a partly filled d or f shell, its levels are less sure, since r²SCAN misplaces such a shell. At a charge of −1 the extra electrons spread widely from each of the search's usual starting structures that settled in PBEsol, whose conduction band lies too low. So four distorted starting structures were relaxed again at a k-point where that band lies 0.94 eV higher. The lowest structure that kept those electrons localised was relaxed in r²SCAN at the usual k-point, and kept them there too.", "These further numbers aren't settled. The distortion that traps the electron costs 0.90 eV, so that its light would peak at 3.02 eV.", "At a charge of 0 the electron is loosely trapped. In our tests such ones came out up to 1.1 eV deeper than in HSE06, so that charge's energy and levels aren't settled.", "These numbers aren't settled, and are only for information. With the Fermi level at the valence-band top, the formation energy came out at 1.25 eV at a charge of 0. A localised carrier's energy is from an orbital of the distorted cell without it, and moves with its band edge from r²SCAN to HSE06. Counted from the valence-band top, the runs put the level (+1/0) at 3.92 eV.", "O₂ is taken as no richer than at 1000 K and 1 bar, and all else is at 0 K. With the Fermi level less than 2.67 eV above the valence-band top its energy is below zero, so it would form until it had pushed the Fermi level back.", "Only the nearest neighbours are listed, so longer bonds may be left out. HSE06 often makes so wide a gap too narrow, by a few tenths of an eV or, in the widest, by over 2 eV, so levels may lie further from one edge or both than is given, and one just inside the true gap may be missed. The edges' error also passes into the formation energies of charged states, and of those with a shallow or localised carrier."], "on_the_method": {"known_error": "Twenty donors' levels were 0.15 eV from measured ones on average, but the seven deeper than 0.1 eV were 0.4 off and the worst 1.4; formation energies were 0.5 eV off for Schottky and Frenkel pairs, nearly all in halides, and a like calculation of neutral oxygen vacancies was 0.8 eV off."}}, "run_times": {"this_property": ["Our DFT code, r²SCAN single point (15 atoms, 4×4×4 k-mesh): 11 s on 4 vCPUs (Intel Xeon 6975P-C).", "Our DFT code, HSE06 single point (15 atoms, 4×4×4 k-mesh): 19 s on 16 vCPUs (Intel Xeon 6975P-C).", "Our DFT code, r²SCAN single point with band energies (15 atoms, 4×4×4 k-mesh, bands at 4 k-points): 7 s on 4 vCPUs (Intel Xeon Platinum 8488C).", "Our DFT code, r²SCAN DFPT Γ-point phonons, permittivity and Born charges with their ground state (15 atoms, 4×4×4 k-mesh, further k-points of its own for the field's response): 35 s on 16 vCPUs (AMD EPYC).", "pydefect, finite-size charge corrections, 15 runs: 2 to 4 s each on 4 vCPUs, summing to 44 s.", "Its runs, timed or not, include those on the perfect crystal, and any on an element, but not those behind its hull of competing phases."]}}